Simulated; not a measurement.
{"formula": "ThRhGa", "space_group": "P-62m", "property": "electron–phonon coupling and superconductivity", "method": {"name": "Harmonic phonons and their coupling to the electrons by linear response in PBEsol, with spin–orbit coupling, and then the isotropic Eliashberg equations, with an assumed μ* of 0.13, the conventional value (arXiv:cond-mat/9604124), which we take at the phonons' root mean square energy", "program": "dft", "known_error": "In our tests on 11 heavy superconductors it gave 0.4 to 3.4 times the measured transition temperatures, and typically 0.8 times."}, "notes": ["The mesh of phonons stands for a supercell 12 Å wide. The electrons' smearing of 0.4 eV, with which the phonons were calculated, can hide a weak charge-density wave. For the sums over the Fermi surface, the phonons and their coupling were interpolated onto a much denser mesh.", "A transition temperature of zero means that none was found down to 0.1 K.", "Our own script gets the gap at 0 K, which is Δ and not 2Δ, from the isotropic transition by Mitrović's fit, the coherence length from that gap, and the penetration depth from λ and the plasma energy, as means over directions for a crystal without defects.", "It's in PBEsol since we don't run r²SCAN's linear response with spin–orbit coupling."], "caution": "Some of these results are doubtful; see the notes after them.", "values": {"electron_phonon_coupling_lambda": 0.39, "lambda_by_the_element_that_moves": {"Th": 0.16, "Rh": 0.13, "Ga": 0.09}, "three_lowest_branches_share_of_lambda_percent": 18, "most_strongly_coupled_share_of_the_zone_that_gives_half_of_lambda_percent": 48, "superconducting_temperature_K": 0.17, "superconducting_temperature_at_other_mu_star_K": {"0.10": 0.44, "0.16": 0}, "superconducting_temperature_anisotropic_K": 0.18, "superconducting_temperature_by_mcmillans_formula_K": 0.2, "superconducting_temperature_by_allen_and_dynes_formula_K": 0.2, "superconducting_gap_meV": 0.026, "london_penetration_depth_nm": 73, "coherence_length_nm": 2100, "sommerfeld_coefficient_with_phonon_enhancement_mJ_per_K2_per_mol_of_formula_units": 5.6, "states_of_both_spins_at_fermi_level_per_eV_per_atom": 0.57, "plasma_energy_eV": 3.2, "root_mean_square_fermi_speed_1e6_m_per_s": 0.37, "coupling_weighted_logarithmic_mean_phonon_energy_meV": 12, "coupling_weighted_root_mean_square_phonon_energy_meV": 14, "lambda_times_mean_square_phonon_energy_meV2": 74, "phonon_energy_below_which_half_of_lambda_lies_meV": 13, "highest_phonon_energy_meV": 26}, "structure": {"cell": {"a": 7.183, "c": 4.092}, "sites": [["Th", "3f", 0.4154, 0, 0], ["Rh", "1a", 0, 0, 0], ["Rh", "2d", "1/3", "2/3", 0.5], ["Ga", "3g", 0.7664, 0, 0.5]], "relaxed_in": "r²SCAN", "starting_structure": "a calculated one from the Materials Project"}, "ground_state": {"method": "r²SCAN", "program": "dft", "energy_above_hull_meV_per_atom": 0, "magnetic_order": "none"}, "notes_on_the_results": {"notes": ["The values aren't for the structure given, but for the one to which it relaxes again in PBEsol without spin–orbit coupling, where its volume is 2.8% smaller.", "The anisotropic transition temperature is from equations that let the gap vary over the Fermi surface, and follow the density of states away from the Fermi level. At a quarter of that temperature, the middle 90% of the states at the Fermi level have gaps of 0.022 to 0.030 meV, a spread of 28% of their mean. With a transition under 1 K, that spread is unsure, and isn't among the values.", "With an eighth of the points on the mesh for the Fermi surface, λ comes out within 1%, and the transition within 0.1 K. The full mesh's density of states is within 3% of the converged one. The phonons' own mesh wasn't refined. At q = (0, 0, 0.5) and q = (0.5, 0, 0.5) in the reciprocal axes of the cell that is given, where a distortion would double the primitive cell, the phonons are merely interpolated, so an instability there could be missed."]}, "run_times": {"this_property": ["PBEsol single point, 2 runs (9 atoms): 9 s (96 k-points) and 20 s (588 k-points) on 4 vCPUs (AMD EPYC).", "PBEsol relaxation (9 atoms, 243 k-points, 5 steps): 19 s on 4 vCPUs (AMD EPYC).", "PBEsol+SOC DFPT electron–phonon coupling with its ground state, Boltzmann resistivity and Eliashberg equations (9 atoms, 324 k-points, 12-point q-mesh, 6,144-point fine k- and q-mesh): 31 min on 60 vCPUs (AMD EPYC).", "Together these used 31 vCPU-hours."]}}